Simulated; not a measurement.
{"material": "amorphous Ge₂₅Ga₂₂Te₅₃", "nominal_atomic_percent": {"Ga": 22.0, "Ge": 25.0, "Te": 53.0}, "how_its_cells_were_made": "A learned potential (a NEP) cooled 6 melts of about 100 atoms (starting temperature 1200 K) at 0.7 K/ps, under 0.3 GPa, and another, PET-MAD, annealed them. VASP, in r²SCAN+rVV10 without spin, then relaxed each glass's atoms and volume at 0 K. The melts were cooled under a load, which was chosen to bring six trial glasses near their measured densities. So fast a quench leaves more disorder than a real glass has, and the composition may really crystallise or unmix.", "cells": 6, "density": {"method": "The volume that VASP's r²SCAN+rVV10 gave after the learned potential's quench.", "known_error": "It was about 4% under the measured density in 32 chalcogenide glasses and films.", "g_per_cm3": 5.36}, "thermal_conductivity": {"method": "Calculated by the harmonic theory of Allen and Feldman, in r²SCAN+rVV10 without spin, by our plane-wave PAW DFT code. That relaxed each cell's atoms again at its volume, to 0.003 eV/Å, and found its force constants by perturbation theory, at 420 eV and Γ. They were interpolated to 4×4×4 wavevectors, with the long-ranged forces of the Born charges. Those forces are left out in cells 2 and 6, where the filled and empty levels at that k-point, which may be a defect's, lie within 0.5 eV, and the levels there are smeared by 0.05 eV. A mode's diffusivity sums its couplings to the others by the heat flux, and we gave that sum's delta function a Gaussian's standard deviation of 0.36 to 0.38 meV, which is four spacings of the lower half of the modes. The modes have Bose–Einstein statistics, and the structure is frozen at every temperature. Anharmonicity, the long free paths of sound waves, any electrons' heat and a film's interfaces are left out.", "known_error": "It usually reads low, and it failed its check on changes. For about 35 chalcogenide glasses and films at room temperature, it gave a median of about 0.75 of the measured value, and 0.6 to 1.15 for eight in ten. Most bulk selenides read about 0.7, as did Ge₂Sb₂Te₅, the best-measured film, while one laboratory's films and two Te-rich glasses mostly read high. It followed the changes among bulk Ge–Ga–Se glasses, but among like tellurides it did worse than assuming none. Other temperatures are unchecked, and many such glasses soften or crystallise below 600 K.", "numerical_tests": "In tests on about ten chalcogenide cells, another k-point moved the value at 300 K by up to 4%, and the recommended 500 eV by about 1% at most. Leaving out the Born charges' forces lowered it by 2 to 6%. VASP's force constants, with our own sum, gave 7% more in one cell. Twice the atoms moved GeSe₂'s by −1 ± 3%.", "at_300_k_w_per_m_k": 0.164, "its_standard_error_over_the_cells": 0.004, "by_cell_at_300_k_w_per_m_k": {"1": 0.162, "2": 0.161, "3": 0.147, "4": 0.178, "5": 0.168, "6": 0.167}, "thermal_diffusivity_at_300_k_mm2_per_s": 0.128, "by_temperature_w_per_m_k": {"100 K": 0.151, "150 K": 0.158, "200 K": 0.162, "250 K": 0.163, "300 K": 0.164, "400 K": 0.165, "500 K": 0.165, "600 K": 0.165}}, "minimum_thermal_conductivity": {"method": "Cahill and Pohl's formula, for comparison, with the speeds of sound from Voigt's averages of VASP's r²SCAN+rVV10 elastic constants. For those a learned potential proposed how the ions follow a strain.", "known_error": "It reads high. For about 35 chalcogenides, the value at 300 K was a median 1.3 times the measured one, and 1.1 to 2.1 for eight in ten. Such cells' Young's moduli average about 14% under the measured ones, so the speeds are probably a little low.", "longitudinal_and_transverse_speeds_km_per_s": [2.7, 1.51], "at_300_k_w_per_m_k": 0.31, "at_high_temperature_w_per_m_k": 0.32}, "thermodynamics": {"method": "Our harmonic sums over the same r²SCAN+rVV10 modes of our DFT code, at constant volume.", "known_error": "They weren't checked against measurements. They leave out anharmonicity, expansion, the glass transition and the configurational entropy.", "heat_capacity_j_per_g_k": {"100 K": 0.188, "150 K": 0.216, "200 K": 0.228, "250 K": 0.234, "300 K": 0.238, "400 K": 0.242, "500 K": 0.243, "600 K": 0.244}, "vibrational_entropy_at_300_k_j_per_k_and_mole_of_atoms": 43.8, "zero_point_energy_mev_per_atom": 22.5}, "vibrations": {"method": "Our sums over the same harmonic r²SCAN+rVV10 modes and Allen–Feldman diffusivities of our DFT code, with the cells pooled. A participation ratio is 1 where all atoms share a mode's energy equally.", "known_error": "They weren't checked against measurements. In four cells of various glasses, VASP's wavenumbers agreed within about 5 cm⁻¹ (root mean square). So small a cell describes the lowest band poorly, and overstates a localised mode's participation ratio.", "columns": ["per cent of the modes", "their mean diffusivity in mm²/s", "per cent of the conductivity at 300 K", "their mean participation ratio at Γ", "per cent of the infrared intensity at Γ, by the Born charges of cells 1, 3, 4 and 5"], "by_wavenumber_per_cm": {"0 to 20": [1.3, 0.785, 8.5, 0.29, 0.1], "20 to 40": [8.4, 0.333, 22.5, 0.43, 2.1], "40 to 60": [13.6, 0.237, 25.9, 0.48, 3.4], "60 to 80": [14.8, 0.178, 21.1, 0.5, 5.2], "80 to 100": [9.4, 0.109, 8.2, 0.4, 6.3], "100 to 120": [5.5, 0.052, 2.2, 0.24, 5.9], "120 to 140": [7.2, 0.046, 2.6, 0.23, 9.0], "140 to 160": [6.8, 0.033, 1.8, 0.19, 13.6], "160 to 180": [8.8, 0.038, 2.6, 0.19, 17.1], "180 to 200": [7.9, 0.036, 2.2, 0.19, 16.2], "200 to 220": [7.5, 0.029, 1.6, 0.15, 11.6], "220 to 240": [5.6, 0.019, 0.8, 0.1, 8.0], "240 to 260": [1.6, 0.005, 0.1, 0.05, 0.9], "260 to 280": [1.2, 0.003, 0.0, 0.04, 0.5], "280 to 300": [0.3, 0.0, 0.0, 0.03, 0.2]}}, "dielectric_response": {"method": "Perturbation theory in r²SCAN+rVV10 by our DFT code, on one shifted k-point, with the ions' part from the harmonic modes at Γ. One soft mode can dominate that part in a cell, so these are medians over cells 1, 3, 4 and 5.", "known_error": "These weren't checked against measurements, and defect levels in a quenched cell's gap can inflate them. In 99 chalcogenide cells the electronic constant was a median 6% above that of a method in VASP, and the static one 9%. In cells 1, 3, 4 and 5, the program warned that the k-points may be too few for this response.", "electronic_dielectric_constant": 13.7, "static_dielectric_constant": 21.9, "mean_born_charges_e": {"Ga": 2.36, "Ge": 1.71, "Te": -1.79}}, "run_times": ["r²SCAN+rVV10 relaxation, perturbation theory with a field and Allen–Feldman sums in our DFT code, 4 runs (100 atoms): 3,015 to 3,724 s each on 16 vCPUs (AMD EPYC).", "r²SCAN+rVV10 relaxation, perturbation theory and Allen–Feldman sums in our DFT code, 2 runs (100 atoms): 3,382 to 4,062 s each on 16 vCPUs (AMD EPYC)."]}